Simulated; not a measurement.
{"formula": "Ba2PtZn", "space_group": "Amm2", "property": "relaxed structure and formation energy", "method": {"name": "r²SCAN", "program": "our DFT code", "known_error": "On alloys and other crystals with few anions or none in our tests, it missed measured formation enthalpies by 0.05 eV per atom and volumes by 1.5% on average. Its competing phases and elements may have used any of our builds. Put on one zero, their energies agreed within 0.13 meV per atom in nine of ten, but about one magnetic run in fifty ended in another state."}, "notes": ["A learned potential took the relaxation's first steps, and DFT finished it. No distortion of lower symmetry was looked for, except any that an order of spins or orbitals brings, so the crystal may be unstable against one.", "The values with spin–orbit coupling rest on a further run, with no atom moved. All the others leave it out. In our tests on six compounds, our DFT code and VASP differed by 0.01 eV per atom on average in the coupling's effect on the formation energy.", "The hull is built from a list of measured and predicted phases of these elements, in the same method. Most of those were relaxed by a learned potential and then loosely by DFT, which in a few left the potential's cell as it was.", "In our tests the cohesive energies of 22 transition metals missed by 0.4 eV per atom on average, and a compound carries its elements' errors in proportion.", "The states at the Fermi level are averaged over about 0.1 eV.", "A label such as Ba1 counts that element's sites, in the structure's order.", "The formation energy is relative to bcc Ba, fcc Pt and hcp Zn."], "values": {"formation_energy_eV_per_atom": -0.575, "energy_above_hull_meV_per_atom": 43, "cohesive_energy_eV_per_atom": 3.38, "band_gap_eV": 0.0, "states_at_fermi_level_per_eV_per_atom": 0.67, "unenhanced_sommerfeld_coefficient_mJ_per_K2_per_mol_of_atoms": 1.58, "density_g_per_cm3": 6.74, "volume_Å3_per_atom": 32.94, "magnetic_order": "none", "formation_energy_with_spin_orbit_eV_per_atom": -0.55, "band_gap_with_spin_orbit_eV": 0.0, "states_at_fermi_level_with_spin_orbit_per_eV_per_atom": 0.69, "dimensions_of_bonding": 3, "is_polar": true, "nearest_neighbours_Å": {"Pt–Zn": 2.59, "Ba–Pt": 3.27, "Ba–Zn": 3.31}, "neighbours": {"Ba1": "3 Pt (2 at 3.27 and 1 at 3.90 Å), 4 Zn at 3.43 Å and 6 Ba (2 at 4.12 and 4 at 4.28 Å)", "Ba2": "3 Zn (2 at 3.31 and 1 at 3.84 Å), 4 Pt at 3.45 Å and 6 Ba (2 at 4.12 and 4 at 4.28 Å)", "Pt": "2 Zn at 2.59 Å (124° apart) and 7 Ba (2 at 3.27, 4 at 3.45 and 1 at 3.90 Å)", "Zn": "2 Pt at 2.59 Å (124° apart) and 7 Ba (2 at 3.31, 4 at 3.43 and 1 at 3.84 Å)"}, "lowest_mixture_of_other_formulas": [{"formula": "Ba2Pt", "space_group": "R-3m", "share_of_atoms": 0.625, "formation_energy_eV_per_atom": -0.723, "structure_is_from": "Alexandria"}, {"formula": "BaZn5", "space_group": "Cmcm", "share_of_atoms": 0.25, "formation_energy_eV_per_atom": -0.26, "structure_is_from": "the Materials Project"}, {"formula": "BaPtZn", "space_group": "P6_3/mmc", "share_of_atoms": 0.125, "formation_energy_eV_per_atom": -0.738, "structure_is_from": "OQMD"}], "energy_above_that_mixture_meV_per_atom": 34}, "structure": {"cell": {"a": 4.572, "b": 4.652, "c": 12.389}, "sites": [["Ba", "2a", 0, 0, 0], ["Ba", "2b", 0.5, 0, 0.2762], ["Pt", "2a", 0, 0, 0.6854], ["Zn", "2b", 0.5, 0, 0.5863]], "relaxed_in": "r²SCAN", "before_relaxation": {"source": "a calculated one from the Alexandria database", "space_group": "Amm2", "cell": {"a": 4.591, "b": 4.695, "c": 12.514}, "sites": [["Ba", "2a", 0, 0, 0], ["Ba", "2b", 0.5, 0, 0.2763], ["Pt", "2a", 0, 0, 0.6873], ["Zn", "2b", 0.5, 0, 0.5848]]}}, "notes_on_the_results": {"notes": ["The crystal lies 43 meV per atom above another structure of this formula, one from Alexandria in space group R3m. That structure has a formation energy of −0.618 eV per atom and 37.6 Å³ per atom, and is listed with 4 atoms in its primitive cell. On its own mesh of k-points, that structure's gap is zero in r²SCAN.", "No lower state came from starting with parallel or opposed spins."]}, "run_times": {"relaxation_and_ground_state": ["The learned potential PET-MAD, first guess at the structure, which DFT may not use (4 atoms): 14 s on 4 vCPUs (AMD EPYC).", "Our DFT code, r²SCAN single point, 9 runs: from 11 s (4 atoms, 256 k-points, light settings) to 44 s (8 atoms, 128 k-points, spin-polarised, light settings) on 4 vCPUs (Intel Xeon), summing to 3.5 min.", "Our DFT code, r²SCAN single point, 2 runs (8 atoms, 144 k-points, spin-polarised, light settings): 20 to 31 s each on 16 vCPUs (Intel Xeon).", "Our DFT code, r²SCAN relaxation (4 atoms, 288 k-points, 6 steps): 31 s on 4 vCPUs (Intel Xeon).", "Our DFT code, r²SCAN relaxation (4 atoms, 1,600 k-points, 6 steps): 21 s on 16 vCPUs (AMD EPYC).", "Our DFT code, r²SCAN single point with band energies (4 atoms, 420 k-points, bands at 284 k-points): 22 s on 4 vCPUs (Intel Xeon).", "Our DFT code, r²SCAN single point with density of states (4 atoms, 1,500 k-points): 41 s on 16 vCPUs (Intel Xeon).", "Our DFT code, r²SCAN+SOC single point with density of states (4 atoms, 1,500 k-points): 51 s on 16 vCPUs (Intel Xeon).", "Together these used 62 vCPU-minutes."]}}